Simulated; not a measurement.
{"formula": "V2Fe5", "space_group": "I4/mmm", "property": "magnetocrystalline anisotropy and orbital moments", "method": {"name": "r²SCAN with spin–orbit coupling, in the projected form, by second variation, summed by tetrahedra", "program": "dft", "known_error": "On 20 ferromagnetic metals in our tests, given their measured structures and orders, it had the measured easy direction for 16 and the anisotropy constant within a factor of two for 10, but another order can reverse its sign. r²SCAN has no unique form for spins that can tilt. On 60 random magnets with small cells, in the DFT code but with smearing, older PAW data and coarser k-meshes, the spin–orbit part in its multicollinear form, which we trust less, differed from the projected form's by a median of 21%, and had the other sign for 6. In the projected form, second variation came within 10% of self-consistent runs for 56 of the 58 of those that had both."}, "notes": ["The anisotropy is for 0 K, and includes the dipolar energy. We haven't tested the orbital moments against measurements.", "The remaining notes are on the crystal's structure and ground state.", "r²SCAN puts the magnetic metals Cr, Fe and Co too low in energy beside many of their compounds, so one that has been made can seem unstable, most of all where that element is among its competing phases.", "r²SCAN can give a metal moments that are too large, or that the real one lacks, and can choose the wrong order."], "values": {"anisotropy_constant_MJ_per_m3": -1.7, "anisotropy_energy_meV_per_magnetic_atom": -0.13, "easy_plane_at_right_angles_to": "c", "direction_is_clear_of_the_k_point_error": true, "orbital_moments_μB": {"spins along c": {"V": -0.018, "Fe1": 0.049, "Fe2": 0.04, "Fe3": 0.047}, "spins along a": {"V": -0.02, "Fe1": 0.048, "Fe2": 0.041, "Fe3": 0.05}}}, "structure": {"cell": {"a": 2.918, "c": 19.906}, "sites": [["V", "4e", 0, 0, 0.2892], ["Fe", "2a", 0, 0, 0], ["Fe", "4e", 0, 0, 0.1416], ["Fe", "4e", 0, 0, 0.4306]], "relaxed_in": "r²SCAN", "starting_structure": "a calculated one from the Alexandria database"}, "ground_state": {"method": "r²SCAN", "program": "dft", "energy_above_hull_meV_per_atom": 51, "magnetic_order": "antiferromagnetic"}, "notes_on_the_results": {"notes": ["In the calculated order, spins are opposed in all of the Fe2–V pairs at 2.48 Å and in none of the Fe1–Fe3 pairs at 2.48 Å. An element's sites are numbered as they come in the structure. The real crystal's pattern can be another.", "Spin–orbit coupling is added to the collinear state by second variation. In r²SCAN the spin moments within atomic spheres are V ±1.14, Fe1 ±2.70, Fe2 ±2.39, Fe3 ±2.83 μB. The magnetic atoms are taken to be those of V, Fe1, Fe2 and Fe3.", "The spins lie in the plane at right angles to c. Along c they cost 0.129 meV per magnetic atom more, so K = −1.70 MJ/m³, to within about 0.01 from the k-points and how they are summed.", "In meV per magnetic atom, the energy along a less that along c is made of −0.021 from spin–orbit coupling in second variation with smearing, −0.001 from removing the smearing and −0.106 from the dipolar fields between the atoms (without a sample's shape). Half the change in each element's spin–orbit energy is V −0.003, Fe −0.019. That splits what two elements cause together equally between them, and would add up to the first part if second order were exact.", "Orbital moments are means over a site's atoms, projected on orthogonalised (Löwdin) atomic orbitals, in second variation, and positive where parallel to the atom's spin.", "The dipolar part is summed over the spin density of the run without spin–orbit coupling. It leaves out each atom's field on itself, taking an atom to be all the points that lie nearest to it.", "In its projected form, r²SCAN sees the spin density only along the direction that is being tested, so a tilt of the spins away from that direction has no exchange field.", "The finest k-mesh has 1,936 points. The directions' energies are summed on it by tetrahedra, which have no smearing but converge more slowly with the k-mesh. The density, the spin and orbital moments and the elements' shares have a Gaussian smearing of 0.1 eV. The PAW data and the cutoff, of 561 eV, are the defaults of the DFT code."]}, "run_times": {"this_property": ["r²SCAN single point (14 atoms, 242 k-points, spin-polarised): 65 s on 4 vCPUs (Intel Xeon).", "NumPy and SciPy, dipolar sum over the spin density: 14 s on 4 vCPUs (Intel Xeon).", "r²SCAN single point with force-theorem magnetic anisotropy, continued from the converged state, 2 runs (14 atoms, 242 k-points, spin-polarised): 6.4 min and 14 min (1,936-point k-mesh for the non-self-consistent bands) on 4 vCPUs (Intel Xeon).", "Together these used 87 vCPU-minutes."]}}